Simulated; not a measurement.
{"formula": "Li2SnTeO6", "space_group": "Pnn2", "property": "surface energy and band edges", "of": {"face": "(0 0 1)", "terminations": ["half a plane of O, with Li at 0.54 Å beneath it as cut", "half a plane of O, with Li at 0.47 Å beneath it as cut"]}, "method": {"name": "r²SCAN on a slab", "program": "dft"}, "notes": ["The cut leaves half of one plane on each side, and a face that ends in a whole plane can have very different values.", "The cut breaks 23.4 Li–O (2.18 to 2.39 Å), 3.9 Sn–O (2.05 Å) and 3.9 Te–O (1.93 Å) bonds per nm², for the two new faces together.", "The slab's two sides differ, so its energy and stress are their means, and any pair of numbers is in the order of the terminations.", "The slab is bare and stoichiometric. A learned potential (PET-OMat) chose its cut.", "The values leave out spin–orbit coupling.", "The remaining notes are on the crystal's structure and ground state.", "The gap in r²SCAN is typically 20 to 30% too narrow, by our tests."], "caution": "Some of these results are doubtful; see the notes after them.", "values": {"mean_surface_energy_J_per_m2": null, "ionisation_energy_eV": null, "electron_affinity_eV": null}, "structure": {"cell": {"a": 4.915, "b": 5.208, "c": 8.541}, "sites": [["Li", "2a", 0, 0, 0], ["Li", "2b", 0, 0.5, 0.3814], ["Sn", "2a", 0, 0, 0.5929], ["Te", "2b", 0, 0.5, 0.7837], ["O", "4c", 0.208, 0.1886, 0.7765], ["O", "4c", 0.2069, 0.6615, 0.6152], ["O", "4c", 0.266, 0.1601, 0.4362]], "relaxed_in": "r²SCAN", "starting_structure": "a measured one from the Crystallography Open Database", "slab": {"atoms": 120, "thickness_A": 25.6, "surface_cell": {"a": 5.21, "b": 9.83, "gamma": 90.0}}}, "ground_state": {"method": "r²SCAN", "program": "dft", "energy_above_hull_meV_per_atom": 0, "magnetic_order": "none"}, "notes_on_the_results": {"notes": ["Those differ slightly, which adds to the error of any difference between the runs, and can by itself fail a check.", "As cut, the slab has an electric field inside, from a polar cut or from charge that passes between its sides, and it wasn't relaxed. Another termination of this face needn't have one. Such a field tilts a slab's levels, and makes its energy depend on its thickness. So its figures are unreliable, and none is given as a value.", "The remaining notes are on the crystal's structure and ground state.", "The crystal's relaxation moved far from the starting structure."], "on_the_method": {"known_error": "None applies, since it gives no value."}}, "run_times": {"this_property": ["The learned potential PET-OMat, first guess at the structure, which DFT may not use (20 atoms): 12 s on 4 vCPUs (Intel Xeon).", "The learned potential PET-OMat, screening and relaxations of candidate slabs, 4 runs (at most 128 atoms): from 2.6 min (1 face) to 13 min (12 faces) on 16 vCPUs (AMD EPYC), summing to 23 min.", "r²SCAN single point, 2 runs (100 atoms, cell with vacuum): 3.0 min (12 k-points) and 14 min (66 k-points) on 16 vCPUs (AMD EPYC).", "r²SCAN single point, 12 runs: from 20 s (20 atoms, 72 k-points) to 7.3 min (40 atoms, 576 k-points) on 4 vCPUs (Intel Xeon), summing to 19 min.", "r²SCAN single point, 2 runs (cell with vacuum): 5 s (120 atoms, 12 k-points) and 6 s (200 atoms, 6 k-points) on one H100 GPU.", "r²SCAN single point, 4 runs (cell with vacuum): from 11 s (60 atoms, 6 k-points) to 9.0 min (200 atoms, 36 k-points) on 16 vCPUs (AMD EPYC), summing to 16 min.", "r²SCAN relaxation in a fixed cell, 3 runs (8 k-points, cell with vacuum): from 43 s (60 atoms, 7 steps) to 3.4 min (60 atoms, 8 steps) on 4 vCPUs, summing to 5.3 min.", "r²SCAN relaxation in a fixed cell (100 atoms, 8 k-points, cell with vacuum, 5 steps): 6 s on one H100 GPU.", "r²SCAN single point with band energies, 2 runs (bands at 29 k-points, cell with vacuum): 49 s (60 atoms, 15 k-points) and 3.1 min (100 atoms, 12 k-points) on 16 vCPUs.", "r²SCAN single point with band energies, 2 runs (20 atoms, bands at 1 k-point): 10 s (32 k-points) and 15 s (24 k-points) on 4 vCPUs (Intel Xeon).", "HSE06 single point with band energies (20 atoms, 24 k-points, bands at 1 k-point): 14 s on 16 vCPUs (AMD EPYC).", "HSE06 single point, 2 runs (6 k-points, cell with vacuum): 50 s (40 atoms) and 78 s (60 atoms) on 16 vCPUs (AMD EPYC).", "Together these used 18 vCPU-hours and 18 s of an H100.", "These runs were for 5 cuts of its faces together."]}}